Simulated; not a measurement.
{"material": "amorphous Ga₃₉Sn₃₄Zn₂₇ oxide", "nominal_atomic_percent": {"Ga": 15.38, "O": 60.55, "Sn": 13.41, "Zn": 10.65}, "how_its_cells_were_made": "The learned potential PET-MAD-S 1.6 cooled 6 melts of about 104 atoms (starting temperature 3300 to 3700 K) at 73 to 80 K/ps, with its pressure corrected to DFT's, to 45% of their starting temperature, and then to 300 K in a few ps. VASP, in r²SCAN+rVV10 without spin, then relaxed each glass's atoms and volume at 0 K. Springs kept the hot anions from pairing. So fast a quench leaves more disorder than a real glass has, and the composition may really crystallise or unmix.", "cell": "Number 3 of 6. One cell's values scatter about the glass's.", "atoms_in_the_cell": {"Ga": 16, "O": 61, "Sn": 13, "Zn": 11}, "structure": {"method": "A learned potential's quench, last relaxed in r²SCAN+rVV10 by our DFT code.", "cubic_cell_side_angstrom": 10.726, "positions_angstrom": {"Ga": [[7.35, 7.6, 10.42], [0.6, 3.79, 2.3], [9.8, 0.75, 6.56], [6.47, 1.73, 0.94], [4.43, 4.57, 3.67], [9.59, 6.58, 5.31], [8.08, 3.73, 10.64], [5.61, 6.0, 8.56], [9.28, 9.3, 1.57], [1.55, 9.7, 5.39], [5.89, 9.04, 1.83], [2.55, 9.68, 2.43], [5.77, 10.0, 9.29], [4.97, 9.74, 4.55], [1.75, 4.75, 5.08], [5.91, 5.12, 1.08]], "O": [[8.35, 0.64, 5.49], [4.03, 7.15, 8.38], [7.65, 8.43, 1.33], [1.28, 0.93, 9.33], [6.03, 6.26, 10.4], [8.39, 1.98, 0.35], [1.17, 9.59, 3.66], [8.03, 7.69, 5.72], [1.71, 3.61, 9.18], [0.2, 5.23, 1.31], [2.16, 5.8, 6.94], [3.51, 1.87, 7.73], [1.5, 8.77, 8.89], [0.7, 2.3, 1.15], [3.26, 0.06, 5.24], [5.72, 7.07, 2.34], [2.56, 8.44, 6.37], [6.77, 9.17, 3.71], [4.5, 3.04, 4.66], [7.47, 9.22, 9.51], [4.3, 4.82, 1.87], [5.39, 5.57, 6.73], [2.69, 0.95, 2.57], [8.58, 4.23, 8.99], [9.74, 3.16, 3.06], [3.33, 5.77, 4.6], [4.4, 4.54, 9.03], [10.23, 2.36, 7.35], [7.76, 4.77, 1.52], [7.79, 3.52, 5.48], [8.93, 6.65, 10.56], [7.03, 2.37, 2.81], [9.15, 0.0, 2.76], [6.38, 0.15, 1.81], [5.09, 8.87, 0.05], [4.3, 9.38, 2.88], [6.17, 3.43, 0.05], [6.2, 2.6, 7.55], [2.36, 9.94, 0.57], [5.13, 8.0, 5.27], [9.69, 5.5, 6.81], [0.86, 0.26, 6.5], [6.19, 5.12, 4.07], [7.31, 6.92, 8.33], [10.33, 7.86, 1.99], [0.39, 5.78, 4.4], [6.27, 0.99, 9.8], [9.72, 7.99, 8.09], [2.27, 7.69, 2.28], [4.0, 10.06, 8.79], [0.64, 6.22, 8.99], [8.54, 6.12, 3.74], [9.83, 10.34, 0.16], [5.79, 0.63, 4.84], [2.77, 6.69, 10.62], [6.28, 9.95, 7.34], [9.13, 10.52, 8.01], [3.98, 2.0, 0.08], [0.09, 8.08, 5.64], [1.83, 2.98, 5.83], [2.08, 3.69, 3.42]], "Sn": [[1.49, 2.23, 7.77], [2.2, 1.27, 0.39], [6.73, 7.16, 4.17], [2.88, 1.94, 4.3], [7.41, 0.48, 3.64], [7.98, 4.0, 3.56], [0.92, 7.55, 7.41], [2.52, 5.36, 9.04], [3.24, 8.59, 9.9], [3.87, 6.84, 6.28], [9.31, 6.08, 8.72], [7.94, 8.78, 7.48], [4.9, 2.55, 9.11]], "Zn": [[0.14, 10.06, 9.3], [9.77, 1.48, 1.69], [3.82, 6.76, 2.07], [0.79, 7.59, 3.59], [8.37, 0.41, 9.78], [5.89, 3.81, 6.03], [8.91, 3.68, 6.99], [6.68, 1.01, 6.57], [3.65, 0.03, 7.12], [9.26, 6.2, 1.75], [1.06, 6.88, 0.89]]}}, "density": {"method": "The volume that VASP's r²SCAN+rVV10 gave after the learned potential's quench.", "known_error": "It was 4% from the measured density (root mean square) in 45 oxide glasses and dense films.", "g_per_cm3": 5.86}, "thermal_conductivity": {"method": "Calculated by the harmonic theory of Allen and Feldman, in r²SCAN+rVV10 without spin, by our plane-wave PAW DFT code. That relaxed the cell's atoms again at its volume, to 0.003 eV/Å, and found its force constants by perturbation theory, at 500 eV and Γ. They were interpolated to 4×4×4 wavevectors, with the long-ranged forces of the Born charges. A mode's diffusivity sums its couplings to the others by the heat flux, and we gave that sum's delta function a Gaussian's standard deviation of 1.1 meV, which is four spacings of the lower half of the modes. The modes have Bose–Einstein statistics, and the structure is frozen at every temperature. Anharmonicity, the long free paths of sound waves, any electrons' heat and a film's interfaces are left out.", "known_error": "It usually reads low, and it failed its check on films. For about 55 bulk oxide glasses at room temperature, it gave a median 0.8 of the measured value, and 0.65 to 1.1 for eight in ten. About a quarter of those were measured as diffusivities, which we multiplied by our own heat capacities. For 19 oxide and nitride films the median was 0.8 too, but that range was 0.5 to 1.6, and it predicted the changes between one laboratory's films no better than assuming none. In–Zn and In–Ga–Zn oxides read 0.45 to 0.75, and no oxide of Hf or Zr could be checked. Other temperatures are nearly unchecked, and the cold values can be much lower still, as Si₃N₄'s was at 100 K.", "at_300_k_w_per_m_k": 0.832, "along_x_y_and_z_at_300_k_w_per_m_k": [0.809, 0.861, 0.825], "by_temperature_w_per_m_k": {"100 K": 0.451, "150 K": 0.603, "200 K": 0.707, "250 K": 0.78, "300 K": 0.832, "400 K": 0.895, "500 K": 0.93, "600 K": 0.951}}, "dielectric_response": {"method": "Perturbation theory in r²SCAN+rVV10 by our DFT code, on a shifted 2×2×2 mesh, with the ions' part from the harmonic modes at Γ. One soft mode can dominate that part in a cell.", "known_error": "These weren't themselves checked against measurements. In 356 oxide cells both constants were a median 2% above those of a method in VASP, whose static constant erred by about 25% against measured oxides. That one was 1.6 to 1.8 times too high for five of nine films with much La or Zr, and only 0.4 to 0.6 of the four highest measured constants, those of Nb₂O₅, SrTa₂O₆, LaLuO₃ and a bismuth borate.", "electronic_dielectric_constant": 4.0, "static_dielectric_constant": 15.6, "mean_born_charges_e": {"Ga": 2.98, "O": -2.04, "Sn": 4.04, "Zn": 2.19}}, "run_times": ["r²SCAN+rVV10 relaxation, perturbation theory with a field and Allen–Feldman sums in our DFT code (101 atoms): 564 s on 16 vCPUs (AMD EPYC)."]}